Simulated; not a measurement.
{"formula": "LiBeSb", "space_group": "P6_3mc", "property": "refractive index and optical absorption", "method": {"name": "r²SCAN by independent particles, moved to HSE06's gap, without excitons, local fields, phonons or spin–orbit coupling", "program": "dft", "known_error": "In our tests on 54 crystals with direct gaps over 1.2 eV, it missed the refractive index measured below the gap by 3% on average, while Abbe numbers were about a quarter too high, and absorption near the edge was often only half the measured."}, "notes": ["The onsets share the error of HSE06's gap. In our tests on 150 semiconductors to which it gave 1 to 4 eV, HSE06 missed the measured gap by 0.3 eV on average, and was up to about 1 eV too narrow in ionic ones.", "The remaining notes are on the crystal's structure and ground state.", "A real form can lie above another if it is made at high pressure or temperature. DFT can also misrank two forms, as r²SCAN puts rutile above anatase, and hcp Co above bcc.", "With spin–orbit coupling a gap in r²SCAN is usually too narrow, so it needn't be nearer the real one than the gap without."], "caution": "Some of these results are doubtful; see the notes after them.", "structure": {"cell": {"a": 4.162, "c": 6.768}, "sites": [["Li", "2a", 0, 0, 0], ["Be", "2b", "1/3", "2/3", 0.1484], ["Sb", "2b", "1/3", "2/3", 0.7649]], "relaxed_in": "r²SCAN", "starting_structure": "a measured one from the Crystallography Open Database"}, "values": {"refractive_index_at_long_wavelengths": 3.36, "electronic_permittivity": 11.3, "refractive_index_at_589_nm": 3.92, "refractive_index_at_589_nm_by_polarisation": {"across c": 3.84, "along c": 4.07}, "birefringence_at_long_wavelengths": 0.092, "birefringence_at_589_nm": 0.224, "abbe_number": null, "onset_of_direct_absorption_at_1_per_μm_eV": 1.9, "onset_above_band_gap_eV": 0.56, "onset_of_direct_absorption_at_10_per_μm_eV": 2.84, "direct_absorption_at_589_nm_per_μm": 3.4, "efficiency_of_an_ideal_solar_cell_0.5_μm_thick_by_direct_absorption_percent": 16.5}, "ground_state": {"method": "r²SCAN", "program": "dft", "energy_above_hull_meV_per_atom": 15, "magnetic_order": "none"}, "notes_on_the_results": {"notes": ["Every transition is moved up by 0.27 eV, which makes the least direct gap 1.77 eV, as in HSE06. The band gap in HSE06 is 1.33 eV, and without phonons nothing is absorbed between the two.", "The transition across r²SCAN's least direct gap, at Γ, is allowed: its Kane energy 2|p|²/m is 1.36 eV, as a mean over polarisations (2.0 across c and 0.00 along c). That is summed over the 2 transitions within about 0.03 eV of the lowest.", "The polarisations' onsets lie close together: their spread, from where one reaches 1 per μm to where all do, is 0.03 eV.", "Up to 9 eV, the mean ε₂, smoothed, has a peak of 40 at 3.9 eV.", "Light of 589 nm lies above the direct gap, so the index there is the real part of a complex one, which we haven't tested and which can change fast with the wavelength. The mean index rises by 0.2928 from 656 to 486 nm, for an Abbe number of 10.0, which doesn't count, since the crystal absorbs at or near those wavelengths.", "Sunlight (AM1.5G) offers 35.2 mA/cm² above the band gap of 1.33 eV, of which a film 500 nm thick on a mirror, with no reflection at its front, absorbs 17.7 by direct transitions. With only the radiative loss of a perfect absorber with that gap, a film's efficiency would be 16.5%. With so indirect a gap a real film also absorbs with a phonon's help, as silicon does, and could be far more efficient.", "Spin–orbit coupling, which is left out, narrows the least direct gap by 0.21 eV, and may move the onsets by as much. The absorption at 589 nm could then be much stronger.", "The remaining notes are on the crystal's structure and ground state.", "The crystal lies 15 meV per atom above another structure of this formula, one from the Materials Project in space group F-43m.", "Without spin–orbit coupling, a narrow gap in r²SCAN of a compound of Sb, Te, Hg or Tl can be too wide as well as too narrow."]}, "run_times": {"this_property": ["HSE06 single point with band energies (6 atoms, 196 k-points, bands at 3 k-points): 16 s on 16 vCPUs (AMD EPYC).", "r²SCAN single point with independent-particle optics, 2 runs (6 atoms, 196 k-points): 7 s (1 k-point for the optics, 9 empty bands) and 36 s (22 empty bands) on 4 vCPUs (AMD EPYC).", "Together these used 7.1 vCPU-minutes."]}}